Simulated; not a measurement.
{"formula": "Ag2PbPuBr8", "space_group": "P-1", "property": "magnetic ordering temperature, exchange couplings and magnons", "method": {"name": "r²SCAN+U (U = 1 eV on Pu) fit to collinear orders' energies, with a classical Monte Carlo", "program": "The DFT code and UppASD 6.0.2", "known_error": "Our tests had too few crystals with such spins to give its error."}, "notes": ["These values belong to the calculated collinear order, which may well not be the real one, and another order would have others.", "The couplings are from the energies of collinear orders, with the relaxed crystal held. 14 runs were made, in cells of up to 24 atoms. The k-meshes have 24 to 36 points.", "The Curie–Weiss temperature is much rougher than an ordering temperature, and can have the wrong sign where couplings compete.", "With the same couplings, quantum spins S would have mean-field and Curie–Weiss temperatures (S + 1)/S times as large as these classical ones.", "With a U the couplings and magnons may still be too strong. Classical spins order too low, which can hide that in the temperature.", "The remaining notes are on the crystal's structure and ground state.", "r²SCAN+U can choose the wrong magnetic order, or give one to a crystal that really has none."], "caution": "Some of these results are doubtful; see the notes after them.", "values": {"curie_temperature_K": null}, "structure": {"cell": {"a": 6.896, "b": 7.069, "c": 8.892, "alpha": 71.67, "beta": 90.44, "gamma": 78.69}, "sites": [["Ag", "2i", 0.4959, 0.3138, 0.1909], ["Pb", "1a", 0, 0, 0], ["Pu", "1b", 0, 0, 0.5], ["Br", "2i", 0.094, 0.2572, 0.206], ["Br", "2i", 0.1249, 0.223, 0.6748], ["Br", "2i", 0.3717, 0.7612, 0.5166], ["Br", "2i", 0.4101, 0.7402, 0.0798]], "relaxed_in": "r²SCAN+U (U = 1 eV on Pu)", "starting_structure": "a calculated one from the Alexandria database"}, "ground_state": {"method": "r²SCAN+U", "program": "dft", "energy_above_hull_meV_per_atom": 29, "magnetic_order": "ferromagnetic", "kind_of_order_is_decided_in_this_method": false}, "notes_on_the_results": {"notes": ["The fit is too poor for any of the figures below to be given as a value. Such a misfit comes from couplings of more than two spins, from orbitals that are filled differently in different orders, or from longer couplings than could be fitted.", "They are fitted to E = −Σ J e·e over pairs of unit vectors, so a positive J favours parallel spins. There are 4 couplings, out to 8.9 Å, which take in those of longer bonds. Of the couplings, 2 are too small to tell from none, and taken as none. The fit misses the energies by 0.09 meV per spin, where those energies span 0.97 meV per spin. The spins are Pu 4.0 μB, by the orders' net moments. Spin–orbit coupling is left out, and the functional describes the f moments of Pu badly, so what follows may be far from the truth.", "The chief couplings in meV, each with the first atom's number of such neighbours: Pu–Pu +0.28 (2 at 6.90 Å), +0.14 (2 at 8.85 Å).", "All of one atom's couplings add up to: Pu +0.85 meV.", "In the model this order is stable against every small turn, so no spiral, canting or other order lies lower.", "In a classical Monte Carlo (UppASD) it orders at 1.3 K, against 3.3 K in mean field. In one direction its order has next to no stiffness, since its layers or chains are hardly coupled or since couplings cancel, and a lone layer or chain of such spins never quite orders. So the Monte Carlo's figure is only an estimate: the temperature at which the order spreads across the finite sample that was simulated, or across one of its layers. Whether and where the real crystal orders would depend on its anisotropy and on quantum fluctuations, which are left out. The Curie–Weiss temperature is +3.3 K for these classical spins.", "Magnons, by UppASD's linear spin-wave theory without anisotropy: their band is 0.85 meV wide, and some spins twist almost freely, at least in one direction, so no stiffness is given for the long waves.", "The remaining notes are on the crystal's structure and ground state.", "The ground state's moments on plutonium are the spins alone, without the orbital moments that spin–orbit coupling brings. The real moments on plutonium, and their order, may be quite different, or they may vanish.", "The magnetic order is undecided, since the lowest states are too close to rank with confidence."]}, "run_times": {"this_property": ["r²SCAN+U single point, 14 runs (24 atoms, spin-polarised): from 32 s (24 k-points) to 3.0 min (32 k-points) on 16 vCPUs, summing to 22 min.", "UppASD, classical Heisenberg Monte Carlo temperature scan with the model's ground state and spin waves (1 spin and 2 couplings per cell, supercells of some thousands of spins): 14 s on 16 vCPUs (Intel Xeon).", "Together these used 5.8 vCPU-hours."]}}